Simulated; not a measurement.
{"material": "amorphous La₀.₉Zr₀.₁O₀.₉₄N₀.₄ on GaN", "family": "amorphous insulators on GaN and silicon carbide", "design": {"channel": "GaN", "host": "La", "guest": "Zr", "share": 0.1, "nitrogen": 0.3}, "what": "one periodic stack of amorphous La₀.₉Zr₀.₁O₀.₉₄N₀.₄ and GaN(0001), with two interfaces", "formula": "Ga120La37Zr4H18N139O44", "method": "Quenched from the melt with the learned potential PET-MAD, and partly relaxed in r²SCAN with the channel's inner planes held. The barriers use this stack's line-up, HSE06 edges for the channel, and dielectric-dependent PBE0 edges for the vibrating glass. The channel is two mirrored halves, whose backs are capped with hydrogen and face each other across a gap.", "check_against_measurements": {"summary": "Barriers for holes were compared with 18 photoemission values from three groups, mostly of simple oxides on GaN. A change of insulator within one group's values was 0.63 eV off, against 1.03 eV for predicting no change, but among the metal oxides alone it was hardly better than predicting no change. Barriers for electrons failed the same check (1.6 eV off, no better than no change), and oxynitrides, the interface's own dipole and the other properties are unchecked.", "properties": {"barrier for holes": {"bar": "missed, with an error in a change of 0.63 eV, where 0.5 was allowed and predicting no change gives 1.03", "least_change_taken_as_resolved": "0.65 eV"}}, "failed": {"barrier for electrons": "an error in a change of 1.63 eV, against a bar of 0.50 and 1.60 for predicting no change"}}, "known_limit": "Against 12 measured cases on GaN and SiC, ten of this method's conduction edges were within about 0.8 eV, as often high as low. MgO's was about 3 eV too low, and that of an oxide of Al and Ti 1.5 eV too high. So a change in the barrier for electrons between insulators was no better than predicting none.", "caveats": ["By our own rule, a cell is partly crystallised if its cations' strongest Bragg peak is over half a perfect crystal's. Glassy ones have 0.15 to 0.4 of it, and some lie between.", "The hybrid's gaps of these glasses can miss those of real films by about 2 eV either way. Silica's is 9.9 eV against a measured 8.9 (Afanas'ev and Stesmans, 2000), and MgO's barriers on GaN are 2.3 eV for holes and 0.1 for electrons, against a measured 1.2 and 2.8 (Supardan and colleagues, 2019)."], "against_photoemission": "This very pair wasn't compared. In the check's La₂O₃ on GaN, the barrier for holes is 0.97 eV below one group's measured value. Nitrogen moves the valence edge, and this design may miss by another amount.", "quench_ps": 13.8, "partly_crystallised": false, "strongest_bragg_peak_of_the_cations": 0.448, "barriers_ev": {"electrons": 0.42, "holes": -0.431}, "r2scan_gap_at_one_k_point_ev": 1.549, "largest_force_left_ev_angstrom": 0.233, "structure_from_learned_potential": {"lattice_angstrom": [[9.567, 5.524, 0.0], [-9.567, 5.524, 0.0], [0.0, 0.0, 49.835]], "sites_fractional": [["Ga", 0.0233, 0.4947, 0.5635], ["Ga", 0.1574, 0.8225, 0.5633], ["Ga", 0.0007, 0.001, 0.5687], ["Ga", 0.1707, 0.3514, 0.5638], ["Ga", 0.3118, 0.6465, 0.561], ["Ga", 0.3383, 0.1669, 0.5654], ["Ga", 0.4971, 0.5025, 0.5624], ["Ga", 0.6592, 0.8356, 0.5668], ["Ga", 0.4903, 0.9912, 0.5555], ["Ga", 0.6702, 0.3319, 0.5569], ["Ga", 0.8308, 0.6628, 0.5644], ["Ga", 0.8428, 0.1705, 0.5667], ["N", 0.1621, 0.6673, 0.5472], ["N", 0.3249, 0.9959, 0.5501], ["N", 0.1711, 0.1735, 0.5541], ["N", 0.3371, 0.499, 0.5469], ["N", 0.488, 0.8222, 0.5503], ["N", 0.5035, 0.3347, 0.5506], ["N", 0.6667, 0.6692, 0.5516], ["N", 0.8318, 0.9986, 0.5526], ["N", 0.6635, 0.1596, 0.5513], ["N", 0.8431, 0.4973, 0.5525], ["N", 0.9954, 0.833, 0.5516], ["N", 0.9969, 0.3248, 0.548], ["Ga", 0.1662, 0.6672, 0.5095], ["Ga", 0.3295, 0.9993, 0.5103], ["Ga", 0.1658, 0.1677, 0.5129], ["Ga", 0.3331, 0.4991, 0.5093], ["Ga", 0.4992, 0.829, 0.5104], ["Ga", 0.4982, 0.3335, 0.5105], ["Ga", 0.6669, 0.6678, 0.5119], ["Ga", 0.8341, 0.9998, 0.5129], ["Ga", 0.6691, 0.1659, 0.5099], ["Ga", 0.8378, 0.5027, 0.511], ["Ga", 0.9992, 0.8345, 0.512], ["Ga", 0.9998, 0.3321, 0.5102], ["N", 0.0, 0.5, 0.4981], ["N", 0.1667, 0.8333, 0.4981], ["N", 0.0, 0.0, 0.4981], ["N", 0.1667, 0.3333, 0.4981], ["N", 0.3333, 0.6667, 0.4981], ["N", 0.3333, 0.1667, 0.4981], ["N", 0.5, 0.5, 0.4981], ["N", 0.6667, 0.8333, 0.4981], ["N", 0.5, 0.0, 0.4981], ["N", 0.6667, 0.3333, 0.4981], ["N", 0.8333, 0.6667, 0.4981], ["N", 0.8333, 0.1667, 0.4981], ["Ga", 0.0, 0.5, 0.4588], ["Ga", 0.1667, 0.8333, 0.4588], ["Ga", 0.0, 0.0, 0.4588], ["Ga", 0.1667, 0.3333, 0.4588], ["Ga", 0.3333, 0.6667, 0.4588], ["Ga", 0.3333, 0.1667, 0.4588], ["Ga", 0.5, 0.5, 0.4588], ["Ga", 0.6667, 0.8333, 0.4588], ["Ga", 0.5, 0.0, 0.4588], ["Ga", 0.6667, 0.3333, 0.4588], ["Ga", 0.8333, 0.6667, 0.4588], ["Ga", 0.8333, 0.1667, 0.4588], ["N", 0.1667, 0.6667, 0.4459], ["N", 0.3333, 1.0, 0.4459], ["N", 0.1667, 0.1667, 0.4459], ["N", 0.3333, 0.5, 0.4459], ["N", 0.5, 0.8333, 0.4459], ["N", 0.5, 0.3333, 0.4459], ["N", 0.6667, 0.6667, 0.4459], ["N", 0.8333, 1.0, 0.4459], ["N", 0.6667, 0.1667, 0.4459], ["N", 0.8333, 0.5, 0.4459], ["N", 0.0, 0.8333, 0.4459], ["N", 1.0, 0.3333, 0.4459], ["Ga", 0.1667, 0.6667, 0.4067], ["Ga", 0.3333, 1.0, 0.4067], ["Ga", 0.1667, 0.1667, 0.4067], ["Ga", 0.3333, 0.5, 0.4067], ["Ga", 0.5, 0.8333, 0.4067], ["Ga", 0.5, 0.3333, 0.4067], ["Ga", 0.6667, 0.6667, 0.4067], ["Ga", 0.8333, 1.0, 0.4067], ["Ga", 0.6667, 0.1667, 0.4067], ["Ga", 0.8333, 0.5, 0.4067], ["Ga", 0.0, 0.8333, 0.4067], ["Ga", 1.0, 0.3333, 0.4067], ["N", 0.0, 0.5, 0.3938], ["N", 0.1667, 0.8333, 0.3938], ["N", 0.0, 0.0, 0.3938], ["N", 0.1667, 0.3333, 0.3938], ["N", 0.3333, 0.6667, 0.3938], ["N", 0.3333, 0.1667, 0.3938], ["N", 0.5, 0.5, 0.3938], ["N", 0.6667, 0.8333, 0.3938], ["N", 0.5, 0.0, 0.3938], ["N", 0.6667, 0.3333, 0.3938], ["N", 0.8333, 0.6667, 0.3938], ["N", 0.8333, 0.1667, 0.3938], ["Ga", 0.0, 0.5, 0.3545], ["Ga", 0.1667, 0.8333, 0.3545], ["Ga", 0.0, 0.0, 0.3545], ["Ga", 0.1667, 0.3333, 0.3545], ["Ga", 0.3333, 0.6667, 0.3545], ["Ga", 0.3333, 0.1667, 0.3545], ["Ga", 0.5, 0.5, 0.3545], ["Ga", 0.6667, 0.8333, 0.3545], ["Ga", 0.5, 0.0, 0.3545], ["Ga", 0.6667, 0.3333, 0.3545], ["Ga", 0.8333, 0.6667, 0.3545], ["Ga", 0.8333, 0.1667, 0.3545], ["N", 0.1667, 0.6667, 0.3417], ["N", 0.3333, 1.0, 0.3417], ["N", 0.1667, 0.1667, 0.3417], ["N", 0.3333, 0.5, 0.3417], ["N", 0.5, 0.8333, 0.3417], ["N", 0.5, 0.3333, 0.3417], ["N", 0.6667, 0.6667, 0.3417], ["N", 0.8333, 1.0, 0.3417], ["N", 0.6667, 0.1667, 0.3417], ["N", 0.8333, 0.5, 0.3417], ["N", 0.0, 0.8333, 0.3417], ["N", 1.0, 0.3333, 0.3417], ["H", 0.3333, 1.0, 0.3212], ["H", 0.1667, 0.1667, 0.3212], ["H", 0.3333, 0.5, 0.3212], ["H", 0.5, 0.8333, 0.3212], ["H", 0.6667, 0.6667, 0.3212], ["H", 0.6667, 0.1667, 0.3212], ["H", 0.8333, 0.5, 0.3212], ["H", 0.0, 0.8333, 0.3212], ["H", 1.0, 0.3333, 0.3212], ["Ga", 0.9977, 0.4998, 0.9984], ["Ga", 0.1692, 0.8444, 0.0004], ["Ga", 0.0053, 0.0035, 0.0076], ["Ga", 0.175, 0.3388, 0.9977], ["Ga", 0.3382, 0.6779, 0.9946], ["Ga", 0.3563, 0.1722, 0.0013], ["Ga", 0.5064, 0.5062, 0.0011], ["Ga", 0.6731, 0.8392, 0.9997], ["Ga", 0.5028, 0.0246, 0.0012], ["Ga", 0.6492, 0.3179, 0.0026], ["Ga", 0.8305, 0.6669, 0.9951], ["Ga", 0.8285, 0.1662, 0.001], ["N", 0.1666, 0.671, 0.0105], ["N", 0.331, 0.9995, 0.0158], ["N", 0.1781, 0.1706, 0.0109], ["N", 0.3367, 0.5098, 0.011], ["N", 0.505, 0.8472, 0.01], ["N", 0.5002, 0.3425, 0.0164], ["N", 0.6729, 0.6739, 0.0125], ["N", 0.839, 0.0053, 0.0138], ["N", 0.6725, 0.1701, 0.0165], ["N", 0.8257, 0.4963, 0.0101], ["N", 0.9951, 0.8302, 0.0125], ["N", 0.0039, 0.3337, 0.0112], ["Ga", 0.1677, 0.667, 0.0508], ["Ga", 0.333, 0.9994, 0.0537], ["Ga", 0.1708, 0.17, 0.0524], ["Ga", 0.3342, 0.5023, 0.051], ["Ga", 0.4997, 0.8348, 0.0508], ["Ga", 0.5003, 0.3348, 0.054], ["Ga", 0.6683, 0.6675, 0.0516], ["Ga", 0.8318, 0.0004, 0.0532], ["Ga", 0.6671, 0.1667, 0.0541], ["Ga", 0.8323, 0.4998, 0.0509], ["Ga", 0.9988, 0.8299, 0.0525], ["Ga", 0.0007, 0.3337, 0.0513], ["N", 0.0, 0.5, 0.065], ["N", 0.1667, 0.8333, 0.065], ["N", 0.0, 0.0, 0.065], ["N", 0.1667, 0.3333, 0.065], ["N", 0.3333, 0.6667, 0.065], ["N", 0.3333, 0.1667, 0.065], ["N", 0.5, 0.5, 0.065], ["N", 0.6667, 0.8333, 0.065], ["N", 0.5, 0.0, 0.065], ["N", 0.6667, 0.3333, 0.065], ["N", 0.8333, 0.6667, 0.065], ["N", 0.8333, 0.1667, 0.065], ["Ga", 0.0, 0.5, 0.1042], ["Ga", 0.1667, 0.8333, 0.1042], ["Ga", 0.0, 0.0, 0.1042], ["Ga", 0.1667, 0.3333, 0.1042], ["Ga", 0.3333, 0.6667, 0.1042], ["Ga", 0.3333, 0.1667, 0.1042], ["Ga", 0.5, 0.5, 0.1042], ["Ga", 0.6667, 0.8333, 0.1042], ["Ga", 0.5, 0.0, 0.1042], ["Ga", 0.6667, 0.3333, 0.1042], ["Ga", 0.8333, 0.6667, 0.1042], ["Ga", 0.8333, 0.1667, 0.1042], ["N", 0.1667, 0.6667, 0.1171], ["N", 0.3333, 1.0, 0.1171], ["N", 0.1667, 0.1667, 0.1171], ["N", 0.3333, 0.5, 0.1171], ["N", 0.5, 0.8333, 0.1171], ["N", 0.5, 0.3333, 0.1171], ["N", 0.6667, 0.6667, 0.1171], ["N", 0.8333, 1.0, 0.1171], ["N", 0.6667, 0.1667, 0.1171], ["N", 0.8333, 0.5, 0.1171], ["N", 0.0, 0.8333, 0.1171], ["N", 1.0, 0.3333, 0.1171], ["Ga", 0.1667, 0.6667, 0.1563], ["Ga", 0.3333, 1.0, 0.1563], ["Ga", 0.1667, 0.1667, 0.1563], ["Ga", 0.3333, 0.5, 0.1563], ["Ga", 0.5, 0.8333, 0.1563], ["Ga", 0.5, 0.3333, 0.1563], ["Ga", 0.6667, 0.6667, 0.1563], ["Ga", 0.8333, 1.0, 0.1563], ["Ga", 0.6667, 0.1667, 0.1563], ["Ga", 0.8333, 0.5, 0.1563], ["Ga", 0.0, 0.8333, 0.1563], ["Ga", 1.0, 0.3333, 0.1563], ["N", 0.0, 0.5, 0.1692], ["N", 0.1667, 0.8333, 0.1692], ["N", 0.0, 0.0, 0.1692], ["N", 0.1667, 0.3333, 0.1692], ["N", 0.3333, 0.6667, 0.1692], ["N", 0.3333, 0.1667, 0.1692], ["N", 0.5, 0.5, 0.1692], ["N", 0.6667, 0.8333, 0.1692], ["N", 0.5, 0.0, 0.1692], ["N", 0.6667, 0.3333, 0.1692], ["N", 0.8333, 0.6667, 0.1692], ["N", 0.8333, 0.1667, 0.1692], ["Ga", 0.0, 0.5, 0.2085], ["Ga", 0.1667, 0.8333, 0.2085], ["Ga", 0.0, 0.0, 0.2085], ["Ga", 0.1667, 0.3333, 0.2085], ["Ga", 0.3333, 0.6667, 0.2085], ["Ga", 0.3333, 0.1667, 0.2085], ["Ga", 0.5, 0.5, 0.2085], ["Ga", 0.6667, 0.8333, 0.2085], ["Ga", 0.5, 0.0, 0.2085], ["Ga", 0.6667, 0.3333, 0.2085], ["Ga", 0.8333, 0.6667, 0.2085], ["Ga", 0.8333, 0.1667, 0.2085], ["N", 0.1667, 0.6667, 0.2213], ["N", 0.3333, 1.0, 0.2213], ["N", 0.1667, 0.1667, 0.2213], ["N", 0.3333, 0.5, 0.2213], ["N", 0.5, 0.8333, 0.2213], ["N", 0.5, 0.3333, 0.2213], ["N", 0.6667, 0.6667, 0.2213], ["N", 0.8333, 1.0, 0.2213], ["N", 0.6667, 0.1667, 0.2213], ["N", 0.8333, 0.5, 0.2213], ["N", 0.0, 0.8333, 0.2213], ["N", 1.0, 0.3333, 0.2213], ["H", 0.3333, 1.0, 0.2418], ["H", 0.1667, 0.1667, 0.2418], ["H", 0.3333, 0.5, 0.2418], ["H", 0.5, 0.8333, 0.2418], ["H", 0.6667, 0.6667, 0.2418], ["H", 0.6667, 0.1667, 0.2418], ["H", 0.8333, 0.5, 0.2418], ["H", 0.0, 0.8333, 0.2418], ["H", 1.0, 0.3333, 0.2418], ["Zr", 0.1539, 0.4638, 0.6929], ["La", 0.6771, 0.3423, 0.8052], ["La", 0.5961, 0.837, 0.8646], ["O", 0.7771, 0.1434, 0.9654], ["La", 0.24, 0.5602, 0.8683], ["O", 0.8372, 0.8, 0.7028], ["O", 0.7847, 0.2062, 0.7961], ["O", 0.4816, 0.3771, 0.8015], ["N", 0.2817, 0.4312, 0.7166], ["La", 0.5508, 0.9205, 0.9418], ["N", 0.1597, 0.8875, 0.8091], ["O", 0.9256, 0.0938, 0.9137], ["N", 0.8628, 0.218, 0.6033], ["O", 0.6501, 0.3216, 0.8502], ["La", 0.826, 0.0125, 0.8078], ["La", 0.3815, 0.4933, 0.9362], ["O", 0.8063, 0.0184, 0.6497], ["La", 0.704, 0.3435, 0.6896], ["O", 0.3902, 0.8401, 0.8568], ["N", 0.4533, 0.1173, 0.7725], ["N", 0.0127, 0.0007, 0.6071], ["La", 0.369, 0.8307, 0.6867], ["O", 0.1843, 0.3288, 0.9605], ["La", 0.7892, 0.0108, 0.6956], ["Zr", 0.9878, 0.7563, 0.6895], ["O", 0.1184, 0.9845, 0.905], ["O", 0.1826, 0.9018, 0.9649], ["O", 0.8124, 0.0407, 0.855], ["O", 0.5702, 0.6058, 0.6476], ["La", 0.6484, 0.1207, 0.7542], ["O", 0.7139, 0.3644, 0.7479], ["La", 0.3589, 0.8312, 0.8081], ["O", 0.2706, 0.2065, 0.6489], ["O", 0.4179, 0.9078, 0.6445], ["O", 0.3459, 0.7868, 0.7616], ["La", 0.0493, 0.3982, 0.8088], ["La", 0.2606, 0.1425, 0.8081], ["N", 0.1903, 0.9172, 0.6993], ["O", 0.6299, 0.8203, 0.9105], ["N", 0.5043, 0.1772, 0.9743], ["O", 0.7074, 0.8592, 0.9634], ["La", 0.9576, 0.2848, 0.9394], ["La", 0.7903, 0.8042, 0.6267], ["N", 0.4867, 0.3422, 0.916], ["La", 0.678, 0.4075, 0.942], ["O", 0.2565, 0.3871, 0.8941], ["La", 0.7505, 0.7759, 0.7489], ["La", 0.2066, 0.9642, 0.6268], ["O", 0.8192, 0.0165, 0.7495], ["O", 0.8417, 0.6709, 0.9575], ["O", 0.3766, 0.9625, 0.9164], ["La", 0.3088, 0.1056, 0.9362], ["La", 0.4755, 0.3458, 0.7505], ["O", 0.7969, 0.3217, 0.9137], ["La", 0.0675, 0.2164, 0.7514], ["La", 0.7963, 0.2522, 0.8711], ["N", 0.0731, 0.1875, 0.7979], ["La", 0.5065, 0.5852, 0.6912], ["N", 0.1126, 0.4457, 0.7616], ["La", 0.2447, 0.1908, 0.6932], ["La", 0.0273, 0.1945, 0.6292], ["O", 0.9775, 0.7566, 0.6496], ["La", 0.9615, 0.5306, 0.7446], ["La", 0.5007, 0.362, 0.6282], ["O", 0.1521, 0.6832, 0.8938], ["O", 0.6684, 0.1261, 0.706], ["Zr", 0.3088, 0.5893, 0.7474], ["N", 0.6202, 0.8447, 0.6038], ["O", 0.917, 0.5374, 0.798], ["O", 0.8029, 0.6227, 0.6012], ["N", 0.0271, 0.3584, 0.8576], ["N", 0.3534, 0.7017, 0.9563], ["La", 0.4713, 0.3699, 0.8708], ["O", 0.5314, 0.4845, 0.9654], ["O", 0.3894, 0.1532, 0.6003], ["La", 0.5214, 0.6106, 0.8068], ["O", 0.986, 0.7557, 0.7562], ["O", 0.1481, 0.7847, 0.5993], ["O", 0.2782, 0.5915, 0.8184], ["O", 0.9934, 0.4937, 0.9614], ["La", 0.1476, 0.7063, 0.94], ["La", 0.2413, 0.9378, 0.7488], ["N", 0.3026, 0.5891, 0.6674], ["N", 0.1744, 0.5037, 0.5898], ["O", 0.2745, 0.1611, 0.8552], ["O", 0.0398, 0.2381, 0.6858], ["N", 0.9345, 0.5485, 0.6964], ["O", 0.2383, 0.1543, 0.7441], ["O", 0.5655, 0.8129, 0.7029], ["O", 0.4945, 0.3489, 0.7011], ["O", 0.4473, 0.484, 0.5981], ["La", 0.65, 0.0615, 0.6238], ["O", 0.5807, 0.8511, 0.8148], ["La", 0.9157, 0.5363, 0.6257], ["La", 0.2402, 0.907, 0.8768], ["La", 0.3999, 0.6479, 0.6222], ["N", 0.7941, 0.7704, 0.7971], ["O", 0.2057, 0.6367, 0.7175], ["Zr", 0.9632, 0.7414, 0.7968], ["La", 0.0725, 0.1658, 0.8767], ["La", 0.8459, 0.865, 0.9305], ["N", 0.7091, 0.3582, 0.6429], ["O", 0.5002, 0.5956, 0.8566], ["N", 0.5078, 0.5954, 0.7574]]}, "structure_after_r2scan": {"lattice_angstrom": [[9.567, 5.524, 0.0], [-9.567, 5.524, 0.0], [0.0, 0.0, 49.835]], "sites_fractional": [["Ga", 0.0236, 0.4951, 0.5639], ["Ga", 0.1599, 0.8238, 0.5629], ["Ga", 0.9976, 0.9985, 0.5688], ["Ga", 0.1722, 0.3532, 0.5641], ["Ga", 0.3122, 0.647, 0.5609], ["Ga", 0.3359, 0.1648, 0.5654], ["Ga", 0.4962, 0.5013, 0.5629], ["Ga", 0.6579, 0.8342, 0.5667], ["Ga", 0.49, 0.9912, 0.5557], ["Ga", 0.6699, 0.3315, 0.5576], ["Ga", 0.8301, 0.6601, 0.5647], ["Ga", 0.8422, 0.1708, 0.5669], ["N", 0.1619, 0.6668, 0.547], ["N", 0.3257, 0.9967, 0.5496], ["N", 0.1693, 0.1724, 0.5541], ["N", 0.3377, 0.4995, 0.5468], ["N", 0.4877, 0.8226, 0.55], ["N", 0.5026, 0.3333, 0.5508], ["N", 0.6665, 0.6676, 0.5516], ["N", 0.8306, 0.9983, 0.5524], ["N", 0.6634, 0.1595, 0.5511], ["N", 0.8428, 0.4964, 0.5521], ["N", 0.995, 0.8313, 0.5517], ["N", 0.9972, 0.3249, 0.5482], ["Ga", 0.1661, 0.667, 0.5095], ["Ga", 0.3298, 0.9995, 0.5103], ["Ga", 0.1655, 0.1678, 0.5132], ["Ga", 0.3331, 0.4991, 0.5094], ["Ga", 0.499, 0.8291, 0.5105], ["Ga", 0.4983, 0.3335, 0.5109], ["Ga", 0.6668, 0.6675, 0.5122], ["Ga", 0.834, 1.0, 0.5131], ["Ga", 0.669, 0.166, 0.5103], ["Ga", 0.8379, 0.5025, 0.5113], ["Ga", 0.9988, 0.8341, 0.5123], ["Ga", 0.9998, 0.3322, 0.5106], ["N", 0.0, 0.5, 0.4981], ["N", 0.1667, 0.8333, 0.4981], ["N", 0.0, 0.0, 0.4981], ["N", 0.1667, 0.3333, 0.4981], ["N", 0.3333, 0.6667, 0.4981], ["N", 0.3333, 0.1667, 0.4981], ["N", 0.5, 0.5, 0.4981], ["N", 0.6667, 0.8333, 0.4981], ["N", 0.5, 0.0, 0.4981], ["N", 0.6667, 0.3333, 0.4981], ["N", 0.8333, 0.6667, 0.4981], ["N", 0.8333, 0.1667, 0.4981], ["Ga", 0.0, 0.5, 0.4588], ["Ga", 0.1667, 0.8333, 0.4588], ["Ga", 0.0, 0.0, 0.4588], ["Ga", 0.1667, 0.3333, 0.4588], ["Ga", 0.3333, 0.6667, 0.4588], ["Ga", 0.3333, 0.1667, 0.4588], ["Ga", 0.5, 0.5, 0.4588], ["Ga", 0.6667, 0.8333, 0.4588], ["Ga", 0.5, 0.0, 0.4588], ["Ga", 0.6667, 0.3333, 0.4588], ["Ga", 0.8333, 0.6667, 0.4588], ["Ga", 0.8333, 0.1667, 0.4588], ["N", 0.1667, 0.6667, 0.4459], ["N", 0.3333, 1.0, 0.4459], ["N", 0.1667, 0.1667, 0.4459], ["N", 0.3333, 0.5, 0.4459], ["N", 0.5, 0.8333, 0.4459], ["N", 0.5, 0.3333, 0.4459], ["N", 0.6667, 0.6667, 0.4459], ["N", 0.8333, 1.0, 0.4459], ["N", 0.6667, 0.1667, 0.4459], ["N", 0.8333, 0.5, 0.4459], ["N", 0.0, 0.8333, 0.4459], ["N", 1.0, 0.3333, 0.4459], ["Ga", 0.1667, 0.6667, 0.4067], ["Ga", 0.3333, 1.0, 0.4067], ["Ga", 0.1667, 0.1667, 0.4067], ["Ga", 0.3333, 0.5, 0.4067], ["Ga", 0.5, 0.8333, 0.4067], ["Ga", 0.5, 0.3333, 0.4067], ["Ga", 0.6667, 0.6667, 0.4067], ["Ga", 0.8333, 1.0, 0.4067], ["Ga", 0.6667, 0.1667, 0.4067], ["Ga", 0.8333, 0.5, 0.4067], ["Ga", 0.0, 0.8333, 0.4067], ["Ga", 1.0, 0.3333, 0.4067], ["N", 0.0, 0.5, 0.3938], ["N", 0.1667, 0.8333, 0.3938], ["N", 0.0, 0.0, 0.3938], ["N", 0.1667, 0.3333, 0.3938], ["N", 0.3333, 0.6667, 0.3938], ["N", 0.3333, 0.1667, 0.3938], ["N", 0.5, 0.5, 0.3938], ["N", 0.6667, 0.8333, 0.3938], ["N", 0.5, 0.0, 0.3938], ["N", 0.6667, 0.3333, 0.3938], ["N", 0.8333, 0.6667, 0.3938], ["N", 0.8333, 0.1667, 0.3938], ["Ga", 0.0, 0.5, 0.3545], ["Ga", 0.1667, 0.8333, 0.3545], ["Ga", 0.0, 0.0, 0.3545], ["Ga", 0.1667, 0.3333, 0.3545], ["Ga", 0.3333, 0.6667, 0.3545], ["Ga", 0.3333, 0.1667, 0.3545], ["Ga", 0.5, 0.5, 0.3545], ["Ga", 0.6667, 0.8333, 0.3545], ["Ga", 0.5, 0.0, 0.3545], ["Ga", 0.6667, 0.3333, 0.3545], ["Ga", 0.8333, 0.6667, 0.3545], ["Ga", 0.8333, 0.1667, 0.3545], ["N", 0.1667, 0.6667, 0.3417], ["N", 0.3333, 1.0, 0.3417], ["N", 0.1667, 0.1667, 0.3417], ["N", 0.3333, 0.5, 0.3417], ["N", 0.5, 0.8333, 0.3417], ["N", 0.5, 0.3333, 0.3417], ["N", 0.6667, 0.6667, 0.3417], ["N", 0.8333, 1.0, 0.3417], ["N", 0.6667, 0.1667, 0.3417], ["N", 0.8333, 0.5, 0.3417], ["N", 0.0, 0.8333, 0.3417], ["N", 1.0, 0.3333, 0.3417], ["H", 0.3333, 1.0, 0.3212], ["H", 0.1667, 0.1667, 0.3212], ["H", 0.3333, 0.5, 0.3212], ["H", 0.5, 0.8333, 0.3212], ["H", 0.6667, 0.6667, 0.3212], ["H", 0.6667, 0.1667, 0.3212], ["H", 0.8333, 0.5, 0.3212], ["H", 0.0, 0.8333, 0.3212], ["H", 1.0, 0.3333, 0.3212], ["Ga", 0.9974, 0.4982, 0.9982], ["Ga", 0.1704, 0.8437, 0.0011], ["Ga", 0.0051, 0.0023, 0.0071], ["Ga", 0.1742, 0.3373, 0.9977], ["Ga", 0.3367, 0.6757, 0.994], ["Ga", 0.3557, 0.171, 0.0012], ["Ga", 0.5062, 0.5051, 0.0005], ["Ga", 0.6743, 0.8388, 0.9993], ["Ga", 0.5026, 0.0243, 0.0007], ["Ga", 0.6491, 0.3175, 0.0023], ["Ga", 0.8315, 0.6659, 0.995], ["Ga", 0.8285, 0.1658, 0.0006], ["N", 0.1661, 0.6696, 0.0107], ["N", 0.3323, 0.9999, 0.0161], ["N", 0.1779, 0.1697, 0.0111], ["N", 0.3367, 0.5083, 0.011], ["N", 0.5051, 0.8464, 0.0096], ["N", 0.5005, 0.3421, 0.0162], ["N", 0.673, 0.6728, 0.0123], ["N", 0.8392, 0.005, 0.0137], ["N", 0.6721, 0.1695, 0.0163], ["N", 0.826, 0.4954, 0.0102], ["N", 0.9955, 0.8296, 0.0127], ["N", 0.0037, 0.3329, 0.0114], ["Ga", 0.1676, 0.6666, 0.0506], ["Ga", 0.3334, 0.9996, 0.0537], ["Ga", 0.1707, 0.1698, 0.0521], ["Ga", 0.3342, 0.5022, 0.0507], ["Ga", 0.4996, 0.8349, 0.0503], ["Ga", 0.5003, 0.3349, 0.0537], ["Ga", 0.6682, 0.6673, 0.0513], ["Ga", 0.8319, 0.0004, 0.0529], ["Ga", 0.667, 0.1667, 0.0539], ["Ga", 0.8322, 0.4996, 0.0507], ["Ga", 0.9986, 0.83, 0.0524], ["Ga", 0.0006, 0.3336, 0.0511], ["N", 0.0, 0.5, 0.065], ["N", 0.1667, 0.8333, 0.065], ["N", 0.0, 0.0, 0.065], ["N", 0.1667, 0.3333, 0.065], ["N", 0.3333, 0.6667, 0.065], ["N", 0.3333, 0.1667, 0.065], ["N", 0.5, 0.5, 0.065], ["N", 0.6667, 0.8333, 0.065], ["N", 0.5, 0.0, 0.065], ["N", 0.6667, 0.3333, 0.065], ["N", 0.8333, 0.6667, 0.065], ["N", 0.8333, 0.1667, 0.065], ["Ga", 0.0, 0.5, 0.1042], ["Ga", 0.1667, 0.8333, 0.1042], ["Ga", 0.0, 0.0, 0.1042], ["Ga", 0.1667, 0.3333, 0.1042], ["Ga", 0.3333, 0.6667, 0.1042], ["Ga", 0.3333, 0.1667, 0.1042], ["Ga", 0.5, 0.5, 0.1042], ["Ga", 0.6667, 0.8333, 0.1042], ["Ga", 0.5, 0.0, 0.1042], ["Ga", 0.6667, 0.3333, 0.1042], ["Ga", 0.8333, 0.6667, 0.1042], ["Ga", 0.8333, 0.1667, 0.1042], ["N", 0.1667, 0.6667, 0.1171], ["N", 0.3333, 1.0, 0.1171], ["N", 0.1667, 0.1667, 0.1171], ["N", 0.3333, 0.5, 0.1171], ["N", 0.5, 0.8333, 0.1171], ["N", 0.5, 0.3333, 0.1171], ["N", 0.6667, 0.6667, 0.1171], ["N", 0.8333, 1.0, 0.1171], ["N", 0.6667, 0.1667, 0.1171], ["N", 0.8333, 0.5, 0.1171], ["N", 0.0, 0.8333, 0.1171], ["N", 1.0, 0.3333, 0.1171], ["Ga", 0.1667, 0.6667, 0.1563], ["Ga", 0.3333, 1.0, 0.1563], ["Ga", 0.1667, 0.1667, 0.1563], ["Ga", 0.3333, 0.5, 0.1563], ["Ga", 0.5, 0.8333, 0.1563], ["Ga", 0.5, 0.3333, 0.1563], ["Ga", 0.6667, 0.6667, 0.1563], ["Ga", 0.8333, 1.0, 0.1563], ["Ga", 0.6667, 0.1667, 0.1563], ["Ga", 0.8333, 0.5, 0.1563], ["Ga", 0.0, 0.8333, 0.1563], ["Ga", 1.0, 0.3333, 0.1563], ["N", 0.0, 0.5, 0.1692], ["N", 0.1667, 0.8333, 0.1692], ["N", 0.0, 0.0, 0.1692], ["N", 0.1667, 0.3333, 0.1692], ["N", 0.3333, 0.6667, 0.1692], ["N", 0.3333, 0.1667, 0.1692], ["N", 0.5, 0.5, 0.1692], ["N", 0.6667, 0.8333, 0.1692], ["N", 0.5, 0.0, 0.1692], ["N", 0.6667, 0.3333, 0.1692], ["N", 0.8333, 0.6667, 0.1692], ["N", 0.8333, 0.1667, 0.1692], ["Ga", 0.0, 0.5, 0.2085], ["Ga", 0.1667, 0.8333, 0.2085], ["Ga", 0.0, 0.0, 0.2085], ["Ga", 0.1667, 0.3333, 0.2085], ["Ga", 0.3333, 0.6667, 0.2085], ["Ga", 0.3333, 0.1667, 0.2085], ["Ga", 0.5, 0.5, 0.2085], ["Ga", 0.6667, 0.8333, 0.2085], ["Ga", 0.5, 0.0, 0.2085], ["Ga", 0.6667, 0.3333, 0.2085], ["Ga", 0.8333, 0.6667, 0.2085], ["Ga", 0.8333, 0.1667, 0.2085], ["N", 0.1667, 0.6667, 0.2213], ["N", 0.3333, 1.0, 0.2213], ["N", 0.1667, 0.1667, 0.2213], ["N", 0.3333, 0.5, 0.2213], ["N", 0.5, 0.8333, 0.2213], ["N", 0.5, 0.3333, 0.2213], ["N", 0.6667, 0.6667, 0.2213], ["N", 0.8333, 1.0, 0.2213], ["N", 0.6667, 0.1667, 0.2213], ["N", 0.8333, 0.5, 0.2213], ["N", 0.0, 0.8333, 0.2213], ["N", 1.0, 0.3333, 0.2213], ["H", 0.3333, 1.0, 0.2418], ["H", 0.1667, 0.1667, 0.2418], ["H", 0.3333, 0.5, 0.2418], ["H", 0.5, 0.8333, 0.2418], ["H", 0.6667, 0.6667, 0.2418], ["H", 0.6667, 0.1667, 0.2418], ["H", 0.8333, 0.5, 0.2418], ["H", 0.0, 0.8333, 0.2418], ["H", 1.0, 0.3333, 0.2418], ["Zr", 0.1323, 0.4543, 0.6929], ["La", 0.6496, 0.3087, 0.8035], ["La", 0.5804, 0.8211, 0.8639], ["O", 0.7785, 0.1442, 0.9651], ["La", 0.2231, 0.5479, 0.8676], ["O", 0.8298, 0.7893, 0.7005], ["O", 0.7629, 0.1796, 0.7928], ["O", 0.4623, 0.3585, 0.8023], ["N", 0.2609, 0.4146, 0.7166], ["La", 0.5472, 0.9067, 0.9413], ["N", 0.1408, 0.8676, 0.8023], ["O", 0.9263, 0.0887, 0.9132], ["N", 0.8569, 0.2185, 0.6036], ["O", 0.6283, 0.2973, 0.8495], ["La", 0.8104, 0.9961, 0.8067], ["La", 0.3754, 0.4856, 0.9354], ["O", 0.7959, 0.007, 0.6491], ["La", 0.6785, 0.3137, 0.6903], ["O", 0.373, 0.8271, 0.8559], ["N", 0.4386, 0.1036, 0.775], ["N", 0.0041, 0.9927, 0.6071], ["La", 0.3687, 0.8268, 0.6885], ["O", 0.1804, 0.3226, 0.9606], ["La", 0.7759, 0.9926, 0.6949], ["Zr", 0.9773, 0.7375, 0.6894], ["O", 0.0933, 0.9357, 0.9097], ["O", 0.1866, 0.9028, 0.966], ["O", 0.7982, 0.025, 0.8546], ["O", 0.5582, 0.5994, 0.6473], ["La", 0.6104, 0.0743, 0.7533], ["O", 0.6876, 0.3337, 0.7443], ["La", 0.3462, 0.8198, 0.8073], ["O", 0.2478, 0.1915, 0.6489], ["O", 0.4218, 0.8802, 0.6455], ["O", 0.3593, 0.7959, 0.7593], ["La", 0.0343, 0.3856, 0.8078], ["La", 0.2434, 0.1244, 0.8072], ["N", 0.1767, 0.9039, 0.6983], ["O", 0.6205, 0.8046, 0.9099], ["N", 0.5017, 0.1756, 0.974], ["O", 0.7116, 0.8578, 0.9633], ["La", 0.9567, 0.2815, 0.9384], ["La", 0.7756, 0.789, 0.6272], ["N", 0.4794, 0.3322, 0.915], ["La", 0.6708, 0.3974, 0.9408], ["O", 0.2409, 0.3771, 0.8936], ["La", 0.7282, 0.7572, 0.7464], ["La", 0.1878, 0.9525, 0.6275], ["O", 0.8048, 0.001, 0.7473], ["O", 0.8506, 0.672, 0.9577], ["O", 0.375, 0.9593, 0.9156], ["La", 0.3038, 0.0965, 0.936], ["La", 0.4575, 0.3284, 0.7498], ["O", 0.7902, 0.3126, 0.9132], ["La", 0.0514, 0.2035, 0.7513], ["La", 0.7778, 0.237, 0.8709], ["N", 0.0588, 0.1742, 0.7977], ["La", 0.4834, 0.5629, 0.6906], ["N", 0.1012, 0.4368, 0.7616], ["La", 0.2215, 0.1731, 0.6934], ["La", 0.016, 0.184, 0.6299], ["O", 0.9661, 0.7429, 0.6496], ["La", 0.9342, 0.5019, 0.744], ["La", 0.4785, 0.3491, 0.6288], ["O", 0.1406, 0.6698, 0.8943], ["O", 0.6266, 0.0845, 0.704], ["Zr", 0.2958, 0.5764, 0.7465], ["N", 0.6139, 0.8391, 0.6031], ["O", 0.8888, 0.5132, 0.796], ["O", 0.7963, 0.6119, 0.601], ["N", 0.0101, 0.3456, 0.857], ["N", 0.3478, 0.6952, 0.9559], ["La", 0.4558, 0.3531, 0.8693], ["O", 0.5286, 0.4831, 0.9648], ["O", 0.3774, 0.1455, 0.6006], ["La", 0.5059, 0.5935, 0.8059], ["O", 0.9591, 0.7271, 0.7531], ["O", 0.1656, 0.7938, 0.5985], ["O", 0.2623, 0.5793, 0.8174], ["O", 0.993, 0.4903, 0.9613], ["La", 0.1336, 0.7056, 0.9398], ["La", 0.2195, 0.9164, 0.749], ["N", 0.2817, 0.5696, 0.6673], ["N", 0.1751, 0.505, 0.5894], ["O", 0.2516, 0.1348, 0.856], ["O", 0.0171, 0.2208, 0.6865], ["N", 0.922, 0.5222, 0.6949], ["O", 0.2209, 0.1359, 0.745], ["O", 0.5524, 0.7868, 0.7057], ["O", 0.4724, 0.328, 0.6995], ["O", 0.4382, 0.4752, 0.5978], ["La", 0.6401, 0.0547, 0.6243], ["O", 0.5658, 0.8372, 0.8147], ["La", 0.8903, 0.5066, 0.6276], ["La", 0.2296, 0.8966, 0.8775], ["La", 0.3873, 0.6493, 0.6232], ["N", 0.7752, 0.7549, 0.7944], ["O", 0.195, 0.6296, 0.7175], ["Zr", 0.9391, 0.7183, 0.7938], ["La", 0.0548, 0.1599, 0.874], ["La", 0.8479, 0.8567, 0.9292], ["N", 0.6836, 0.3324, 0.643], ["O", 0.4896, 0.5802, 0.8557], ["N", 0.4889, 0.5715, 0.7566]]}, "definitions": "The barrier for holes is the channel's valence edge less the insulator's, and that for electrons is the insulator's conduction edge less the channel's. By our own rule, the glass's valence edge passes over one filled level for every 20 anions, which in oxides usually puts it 0.2 to 0.7 eV under the highest, and with nitrogen can put it further. Its conduction edge passes over up to as many empty levels that are spread over fewer than ten atoms.", "run_times": ["r²SCAN and HSE06 on the channel's crystal (4 atoms): 11 s on 16 vCPUs (Intel Xeon).", "melt, quench and vibrations of the glass with PET-MAD, 6 runs (94 atoms): 855 to 1,667 s each on 4 vCPUs (AMD EPYC, Intel Xeon).", "r²SCAN relaxation of the glass in the DFT code, 6 runs (94 atoms): 215 to 1,135 s each on 16 vCPUs (AMD EPYC, Intel Xeon).", "levels of the glass in the DFT code, once with HSE06 and twice with dielectric-dependent PBE0, 6 runs (94 atoms): 375 to 855 s each on 16 vCPUs (AMD EPYC, Intel Xeon).", "melt and quench of the insulator on the channel with PET-MAD, 10 runs (272 atoms): 730 to 1,645 s each on 16 vCPUs (AMD EPYC, Intel Xeon).", "r²SCAN relaxation of the stack in the DFT code, 10 runs (362 atoms): 528 to 1,368 s each on 16 vCPUs (AMD EPYC)."]}